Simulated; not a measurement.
{"formula": "TlHgO(PO4)", "space_group": "C2/c", "property": "band gap", "method": {"name": "HSE06, without phonons or spin–orbit coupling, but for the values that name the coupling", "program": "dft", "known_error": "In our tests on 150 semiconductors to which it gave 1 to 4 eV, HSE06 missed the measured gap by 0.3 eV on average, and was up to about 1 eV too narrow in ionic ones."}, "notes": ["The change that spin–orbit coupling makes to the gap is from HSE06 made self-consistent with it.", "Coordinates of k are in the reciprocal axes of the conventional cell."], "values": {"band_gap_eV": 2.2, "gap_type": "indirect", "valence_top_at": "zone-boundary point k = (0, 1, 0)", "conduction_bottom_at": "Γ", "least_direct_gap_eV": 2.48, "least_direct_gap_at": "Γ", "band_gap_with_spin_orbit_eV": 2.17, "least_direct_gap_with_spin_orbit_eV": 2.46}, "structure": {"cell": {"a": 7.344, "b": 8.87, "c": 7.465, "beta": 114.19}, "sites": [["Tl", "4a", 0, 0, 0], ["Hg", "4e", 0, 0.3382, 0.25], ["P", "4e", 0, 0.6692, 0.25], ["O", "4e", 0, 0.1055, 0.25], ["O", "8f", 0.0986, 0.233, 0.6443], ["O", "8f", 0.1556, 0.4404, 0.8989]], "relaxed_in": "r²SCAN", "starting_structure": "a calculated one from the Alexandria database"}, "ground_state": {"method": "r²SCAN", "program": "dft", "energy_above_hull_meV_per_atom": 7, "band_gap_eV": 1.2, "band_gap_with_spin_orbit_eV": 1.17, "magnetic_order": "none"}, "run_times": {"this_property": ["HSE06 single point with band energies, 2 runs (16 atoms): 6 s (18 k-points, bands at 1 k-point) and 18 s (84 k-points, bands at 4 k-points) on 16 vCPUs (AMD EPYC).", "HSE06+SOC single point with band energies (16 atoms, 18 k-points, bands at 1 k-point): 2.0 min on 16 vCPUs (Intel Xeon).", "Together these used 38 vCPU-minutes."]}}